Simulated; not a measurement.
{"formula": "SrGeTeO6", "space_group": "P312", "property": "point defect", "of": {"defect": "F on O's site"}, "method": {"name": "r²SCAN supercell at one k-point, searched from several starting structures in PBEsol, corrected for its size, and set against HSE06's band edges", "program": "VASP 6.6.1, with our DFT code for the band edges and the permittivity, and pydefect 0.10.1 for the correction", "known_error": "Twenty donors' levels were 0.15 eV from measured ones on average, but the seven deeper than 0.1 eV were 0.4 off and the worst 1.4; formation energies were 0.5 eV off for Schottky and Frenkel pairs, nearly all in halides, and a like calculation of neutral oxygen vacancies was 0.8 eV off."}, "notes": ["Charges from +1 to −1 were calculated, in a supercell of 72 atoms whose images lie 10.2 Å apart. There, at one mean-value k-point, away from Γ, VASP relaxed eleven defect structures with PBEsol, and then, with r²SCAN, the best at each charge that the defect held. A relaxation stops, often at its first step in the second functional, once it is predicted to gain under 4 meV more in the first or 8 meV in the second, and that gain is counted. One that runs out of steps may have up to 50 meV left. The size correction (after Kumagai and Oba) uses a static permittivity of 6.9 to 10.1 by axis.", "The remaining notes are on the crystal's structure and ground state.", "The gap in r²SCAN is typically 20 to 30% too narrow, by our tests."], "caution": "Some of these results are doubtful; see the notes after them.", "values": {"host_band_gap_eV": 5.13, "stable_charges": [1, 0, -1], "transition_levels": [{"charges": "+1/0", "above_valence_band_eV": 3.88, "below_conduction_band_eV": 1.25}, {"charges": "0/-1", "above_valence_band_eV": 3.89, "below_conduction_band_eV": 1.24}], "formation_energy_with_fermi_level_at_valence_band_top_eV": {"+1": -1.97, "0": 1.91, "-1": 5.8}, "formation_energy_with_fermi_level_in_mid_gap_eV": 0.6, "growth_for_these_energies": {"favours_the_defect": "most", "chemical_potentials_from_elements_at_0_K_eV": {"F": -2.93, "O": -1.1}, "in_equilibrium_with": ["solid GeO₂ from the Materials Project", "solid SrF₂ from the Materials Project", "solid Ge(TeO₃)₂ from the Materials Project"]}, "unpaired_electrons": {"+1": 0, "0": 1, "-1": 0}, "capture_of_a_carrier": {"charge_before": 0, "captures": "hole", "zero_phonon_line_eV": 3.88, "relaxation_energy_eV": 1.71, "mean_phonon_energy_meV": 56, "huang_rhys_factor": 30.8, "classical_barrier_to_nonradiative_capture_eV": 0.69, "emission_peak_if_radiative_eV": 2.17, "emission_width_at_300_K_eV": 0.82}}, "structure": {"cell": {"a": 5.079, "c": 5.442}, "sites": [["Sr", "1a", 0, 0, 0], ["Ge", "1d", "1/3", "2/3", 0.5], ["Te", "1f", "2/3", "1/3", 0.5], ["O", "6l", 0.004, 0.3823, 0.6977]], "relaxed_in": "r²SCAN", "starting_structure": "a measured one from the Crystallography Open Database"}, "ground_state": {"method": "r²SCAN", "program": "our DFT code", "energy_above_hull_meV_per_atom": 0, "magnetic_order": "none"}, "notes_on_the_results": {"notes": ["Aligned by the mean electrostatic potential, HSE06's valence-band top lies 0.84 eV below r²SCAN's, and its conduction-band bottom 0.33 eV above r²SCAN's, whose gap is 3.96 eV with the supercell's settings. These values leave out spin–orbit coupling, which hardly changes the ground state's gap. Unless it is said below, a deep level stays put while those edges move, so its depth changes by that edge's shift.", "At a charge of +1, it has 1 Te at 2.07 Å, 1 Ge at 2.16 Å, 1 O at 2.47 Å and 1 Sr at 2.57 Å, where O had 1 Ge at 1.90 Å, 1 Te at 1.93 Å, 1 O at 2.47 Å and 1 Sr at 2.54 Å. At a charge of 0, with one unpaired electron and 88% of the atoms' spin on one Te and four O, it has 1 Ge at 1.96 Å, 1 Te at 2.43 Å and 1 Sr at 2.46 Å, where O had 1 Ge at 1.90 Å, 1 Te at 1.93 Å and 1 Sr at 2.54 Å, and lies 0.4 Å off the site. At a charge of −1, it has 1 Ge at 1.92 Å and 1 Sr at 2.40 Å, where O had 1 Ge at 1.90 Å, 1 Te at 1.93 Å and 1 Sr at 2.54 Å (of which 1 Te is now 2.63 Å away), and lies 0.8 Å off the site.", "At a charge of 0 the defect can capture a hole from the valence-band top, which frees 3.88 eV. The atoms then move, by 3.6 amu^½ Å in mass-weighted distance, and give 1.71 eV to phonons, so the emission peaks at 2.17 eV. Of that relaxation, 0.38 eV is the correction for the cell's size, mostly for the ions' polarisation beyond it. The motion and its forces are only those within the cell. By the forces that set off that motion, the phonons' mean energy is 56 meV, and so the Huang–Rhys factor is 31. That makes the band 0.73 eV wide at half its height in the cold, and 0.82 eV at 300 K. The two states' parabolas cross 0.69 eV up, which is the classical barrier to capture without light. Any error in HSE06's gap passes into these energies. Stiff modes rule the phonons' mean energy, so the Huang–Rhys factor is a lower bound. The hole is taken from its band's edge, though by this method it first traps itself in this crystal, by 0.89 eV, which would lower the zero-phonon line by as much. In our tests in GaN, this method's emission peaks were 0.15 to 0.9 eV too low.", "F₂ and O₂ are taken as no richer than at 1000 K and 1 bar, and all else is at 0 K. With the Fermi level less than 1.97 eV above the valence-band top its energy is below zero, so it would form until it had pushed the Fermi level back.", "The charge 0 is stable by only 0.01 eV, which is within this method's error, so it may not be stable at all. Only the nearest neighbours are listed, so longer bonds may be left out. HSE06 often makes so wide a gap too narrow, by a few tenths of an eV or, in the widest, by over 2 eV, so levels may lie further from one edge or both than is given, and one just inside the true gap may be missed. The edges' error also passes into the formation energies of charged states, and of those with a shallow or localised carrier."]}, "run_times": {"this_property": ["Our DFT code, r²SCAN single point (9 atoms, 81 k-points): 11 s on 4 vCPUs (AMD EPYC).", "Our DFT code, HSE06 single point with band energies (9 atoms, 4×4×4 k-mesh, bands at 1 k-point): 19 s on 16 vCPUs (AMD EPYC).", "Our DFT code, r²SCAN single point with band energies (9 atoms, 6×6×6 k-mesh, bands at 4 k-points): 11 s on 4 vCPUs (AMD EPYC).", "Our DFT code, r²SCAN DFPT Γ-point phonons, permittivity and Born charges with their ground state (9 atoms, 81 k-points, further k-points of its own for the field's response): 14 s on 16 vCPUs (AMD EPYC).", "pydefect, finite-size charge corrections, 12 runs: 2 to 3 s each on 4 vCPUs (AMD EPYC), summing to 27 s.", "Its runs, timed or not, include those on the perfect crystal, and any on an element, but not those behind its hull of competing phases."]}}